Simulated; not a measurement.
{"formula": "La5CS4", "space_group": "I4/m", "property": "plasma frequency and Fermi velocity", "method": {"name": "r²SCAN", "program": "The DFT code and BoltzTraP2 26.3.1", "known_error": "In our tests on 28 metals, its plasma frequencies missed the measured ones by 13% in the median and were mostly too high, most of all in the magnets Fe and FeSn, at 1.7 and 2.6 times the measured."}, "notes": ["BoltzTraP2 interpolated the bands from 352 irreducible k-points. The sums over the Fermi surface are at 300 K, without spin–orbit coupling. The plasma frequency is Drude's, unscreened. All electrons are taken to have one mean free path λ, which isn't calculated. Correlations that make electrons heavier are left out."], "structure": {"cell": {"a": 9.216, "c": 5.847}, "sites": [["La", "2a", 0, 0, 0], ["La", "8h", 0.2231, 0.4076, 0], ["C", "2b", 0, 0, 0.5], ["S", "8h", 0.0951, 0.6985, 0]], "relaxed_in": "r²SCAN", "starting_structure": "a calculated one from the Alexandria database"}, "values": {"plasma_frequency_eV": 4.42, "rms_fermi_velocity_1e5_m_per_s": 6.81, "resistivity_times_mean_free_path_1e-16_ohm_m2": 17.5, "lowest_plasma_frequency_eV": 4.24, "highest_plasma_frequency_eV": 4.77, "resistivity_times_mean_free_path_along_best_axis_1e-16_ohm_m2": 15.1, "resistivity_times_mean_free_path_along_worst_axis_1e-16_ohm_m2": 19.0}, "ground_state": {"method": "r²SCAN", "program": "dft", "energy_above_hull_meV_per_atom": 15, "magnetic_order": "none"}, "notes_on_the_results": {"notes": ["The plasma frequency is 4.24 eV in the ab plane and 4.77 along c, with a root mean square of 4.42. On their own k-mesh, these sums have 0.40 states per eV and atom at the Fermi level.", "The resistivity times λ is 19.0 × 10⁻¹⁶ Ω m² in the ab plane and 15.1 along c, with a harmonic mean of 17.5."]}, "run_times": {"this_property": ["r²SCAN single point with band energies (10 atoms, 180 k-points, bands at 50 k-points): 28 s on 4 vCPUs (AMD EPYC).", "r²SCAN single point with band energies, 4 runs (10 atoms, 180 k-points): from 14 s (bands at 125 k-points) to 32 s (bands at 320 k-points) on 16 vCPUs (AMD EPYC), summing to 96 s.", "BoltzTraP2, band interpolation and Boltzmann transport, 3 runs (10 atoms, 5 bands): from 4 s (50 irreducible k-points) to 5 s (125 irreducible k-points) on 4 vCPUs (AMD EPYC), summing to 13 s.", "Together these used 28 vCPU-minutes."]}}